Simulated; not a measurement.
{"formula": "Rb3Ba2RuO6", "space_group": "C2/m", "property": "band gap", "method": {"name": "HSE06, without phonons or spin–orbit coupling", "program": "dft", "known_error": "In our one test on a magnet of a 4d or 5d metal HSE06's gap was about 2 eV wider than the measured one, and in 44 magnetic insulators of 3d metals it missed by 0.7 eV on average."}, "notes": ["Whether the gap is direct is judged in the zone of the magnetic cell, which is twice as large as the crystal's primitive cell and folds its bands.", "Excitations within a partly filled d shell can absorb light far below this gap.", "The remaining notes are on the crystal's structure and ground state.", "r²SCAN can choose the wrong magnetic order, or give one to a crystal that really has none."], "caution": "The crystal's structure or ground state is in some doubt; see the notes after the results.", "values": {"band_gap_eV": 2.91, "gap_type": "indirect, but nearly direct", "least_direct_gap_eV": 2.92}, "structure": {"cell": {"a": 6.372, "b": 11.056, "c": 6.692, "beta": 108.41}, "sites": [["Rb", "2a", 0, 0, 0], ["Rb", "4g", 0, 0.3395, 0], ["Ba", "4h", 0, 0.1672, 0.5], ["Ru", "2d", 0, 0.5, 0.5], ["O", "4i", 0.2995, 0, 0.6812], ["O", "8j", 0.1902, 0.3704, 0.6811]], "relaxed_in": "r²SCAN", "starting_structure": "a calculated one from the Alexandria database"}, "ground_state": {"method": "r²SCAN", "program": "dft", "energy_above_hull_meV_per_atom": 20, "band_gap_eV": 1.64, "magnetic_order": "antiferromagnetic"}, "notes_on_the_results": {"notes": ["The remaining notes are on the crystal's structure and ground state.", "The ground state leaves out spin–orbit coupling, which is strong on Ru, and can change or remove the moments, and with them the order and any gap."]}, "run_times": {"this_property": ["HSE06 single point with band energies (24 atoms, 24 k-points, bands at 5 k-points, spin-polarised): 1.7 min on 16 vCPUs (Intel Xeon)."]}}